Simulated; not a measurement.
{"formula": "NaEuPt2P2", "space_group": "P6_3/mmc", "property": "optical response and colour of a metal", "method": {"name": "r²SCAN", "program": "dft", "known_error": "In our tests on 21 metals, its reflectance near 633 nm missed the measured one by 4 percentage points in the median, but by 19 to 28 in copper, TiN and AuAl₂, and in an earlier test by 38 in VN."}, "notes": ["The spectrum is that of independent particles, without local fields or spin–orbit coupling. The free electrons' damping isn't calculated, but taken as 0.1 eV. The transitions between bands are smeared by 0.1 eV, and their lifetimes, which would smooth peaks and dips, are left out.", "A reflectance is a flat surface's at normal incidence, and the colour is that of its mirror reflection in daylight. They and ε are means over polarisations. The film is free-standing and has that mean ε, and the sunlight is AM1.5G. The sphere is far smaller than the wavelength, and a value for a range is a mean over photon energy. The dip is the lowest clear local minimum from 390 to 750 nm, and its place is only rough.", "These are the figures of the magnetic order that is given, and can change much with that order. The plasma energy and colour can be far off if the moments are false. r²SCAN misplaces the f levels of Eu, so the transitions from or to them are unreliable.", "The lowest plasmon is taken as the first energy at which ε₁ rises through zero with an ε₂ under 2, or under 5 if that zero is sharp. The strongest peak of energy loss can lie far higher. Over 8 eV ε₁ often grazes zero, so the plasmon can be many eV wide, and another zero could have counted. Its energy hasn't been tested against measurement.", "The remaining notes are on the crystal's structure and ground state.", "r²SCAN puts Eu's filled 4f levels too high, which narrows the gap of a compound of divalent Eu or closes it, and its volume can be 5% too small. It also binds trivalent Eu too weakly, by about 0.6 eV for each Eu atom beyond its usual error, in our test against measurement.", "r²SCAN can choose the wrong magnetic order in a metal."], "caution": "The crystal's structure or ground state is in some doubt; see the notes after the results.", "values": {"unscreened_plasma_energy_of_free_electrons_eV": 4.65, "least_unscreened_plasma_energy_over_polarisations_eV": 2.01, "polarisation_of_plasmon_and_onset": "across c", "lowest_plasmon_eV": 15.66, "interband_onset_eV": null, "reflectance_percent": {"450 nm": 49, "550 nm": 51, "633 nm": 52, "650 nm": 51}, "permittivity_at_633_nm": {"ε1": -6.6, "ε2": 12}, "dip_in_reflectance": {"wavelength_nm": 390, "reflectance_percent": 24}, "interband_ε2": {"0.5 eV": 41, "0.75 eV": 38, "1 eV": 18, "1.25 eV": 12, "1.5 eV": 13, "2 eV": 11, "3 eV": 3.2, "5 eV": 6.4}, "plasmonic_quality_−ε1/ε2_at_633_nm": 0.56, "colour_CIELAB": {"L*": 77, "a*": -4, "b*": 4, "C*": 5}, "sunlight_absorbed_by_an_opaque_piece_percent": 45, "daylight_through_a_10_nm_film_percent": 43, "width_of_hyperbolic_range_eV": 0.5, "absorption_of_a_small_sphere_in_water_um2_per_um3": {"400 to 700 nm": 28, "700 to 1350 nm": 8.3}, "mean_interband_ε2_from_800_to_2500_nm": 24}, "structure": {"cell": {"a": 4.018, "c": 17.441}, "sites": [["Na", "2a", 0, 0, 0], ["Eu", "2b", 0, 0, 0.25], ["Pt", "4f", "1/3", "2/3", 0.1235], ["P", "4f", "1/3", "2/3", 0.631]], "relaxed_in": "r²SCAN", "starting_structure": "a calculated one, made by putting other elements into a structure from the Materials Project or the Crystallography Open Database and relaxing it with the learned potential PET-OMat"}, "ground_state": {"method": "r²SCAN", "program": "dft", "energy_above_hull_meV_per_atom": 64, "magnetic_order": "ferromagnetic", "kind_of_order_is_decided_in_this_method": false}, "notes_on_the_results": {"notes": ["The free electrons' plasma energy is 4.65 eV (5.5 across c and 2.0 along c). The plasmon is given for light polarised across c, where the crystal conducts best. That polarisation's ε₁ first rises through zero at 3.13 eV, but with an ε₂ of 4.0 that is too damped to count as a plasmon. With such a loss a zero counts only if its width is under a fifth of its energy, and this one's width is 0.82 eV. The lowest zero that is sharp, or has little loss, is the plasmon at 15.66 eV.", "Up to 8 eV, the mean ε₂ of the transitions between bands has local peaks of 6.7 at 4.9 eV and 6.1 at 6.2 eV. For light polarised across c, the ε₂ of the transitions between bands is already over 1 at 0.3 eV, the lowest energy that is looked at, so no onset is given. A clear window, in which it stays under 1 just above the plasmon, is looked for only where the plasmon lies under 5 eV.", "At 633 nm, by axis, ε is −12 + 16i across c and 4.0 + 3.5i along c. Depending on the polarisation, it reflects 68% across c and 19% along c, a contrast of 49 points.", "Between 0.5 and 5 eV, a small sphere of it in water absorbs with its most prominent peak at 2.83 eV, where its cross-section for each volume is 65 μm² per μm³ and ε is −3.4 + 3.3i for the polarisation that absorbs most. The sphere's plasmon needs ε₁ near −3.5 and a small ε₂.", "From 2.33 eV to 2.83 eV the crystal is hyperbolic: ε₁ is negative for one polarisation and positive for another, and in both larger in size than ε₂. The loss matters least at 2.56 eV, where ε is −8.3 + 4.7i across c and 5.0 + 3.3i along c. Its lower end is set by the negative ε₁, and just beyond it ε is −11 + 11i across c. Its upper end is set by the negative ε₁, and just beyond it ε is −3.3 + 3.3i across c.", "The remaining notes are on the crystal's structure and ground state.", "The magnetic order is undecided, since the lowest states are too close to rank with confidence."]}, "run_times": {"this_property": ["r²SCAN single point with independent-particle optics (12 atoms, 432 k-points, 195 bands, k·p interpolation between the k-points, spin-polarised): 67 s on 16 vCPUs (Intel Xeon)."]}}